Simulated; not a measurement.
{"formula": "Ta5Ru6Sb", "space_group": "Immm", "property": "Mössbauer parameters", "of": {"nucleus": "99Ru"}, "method": {"name": "r²SCAN", "program": "dft", "known_error": "In our tests its isomer shifts missed 11 measured ones by 0.06 mm/s on average, of a range of 1.9."}, "notes": ["The parameters are for atoms at rest. Velocities are for the γ ray of 89.4 keV. The coupling is eQVzz, for the excited level's tabulated quadrupole moment Q of +231 mb (Stone, IAEA, INDC(NDS)-0833, 2021). A site's number counts its element's sites in the structure's order.", "The isomer shift is against Ru metal, from the density at the nucleus by a straight line that is fitted to the measured shifts of 11 sites. Four of those are complex ions, which we calculated in salts of our own choice. We haven't compared this nucleus's calculated couplings with measured ones.", "Spin–orbit coupling is left out, which can move the gradients at and beside Ta and Sb. In our tests it moved some heavy elements' by next to nothing, and Bi's in Bi₂Se₃ by over half."], "values": {"sites": {"Ru1": {"isomer_shift_mm_per_s": -0.19, "quadrupole_coupling_mm_per_s": 0.24, "Vzz_1e21_V_per_m2": 3.05, "asymmetry": 0.05, "Vzz_axis": "along a"}, "Ru2": {"isomer_shift_mm_per_s": -0.12, "quadrupole_coupling_mm_per_s": 0.29, "Vzz_1e21_V_per_m2": 3.69, "asymmetry": 0.43, "Vzz_axis": "at 28° to its shortest bond (to Ta)"}}, "mean_isomer_shift_mm_per_s": -0.14}, "structure": {"cell": {"a": 4.314, "b": 6.879, "c": 12.778}, "sites": [["Ta", "2a", 0, 0, 0], ["Ta", "4i", 0, 0, 0.3211], ["Ta", "4j", 0.5, 0, 0.1492], ["Ru", "4h", 0, 0.2262, 0.5], ["Ru", "8l", 0, 0.2645, 0.1691], ["Sb", "2d", 0.5, 0, 0.5]], "relaxed_in": "r²SCAN", "starting_structure": "a calculated one from the Alexandria database"}, "ground_state": {"method": "r²SCAN", "program": "dft", "energy_above_hull_meV_per_atom": 68, "magnetic_order": "none"}, "notes_on_the_results": {"notes": ["By Löwdin's projections, Ru1's d orbitals hold 7.46 electrons, and dxy + dx²−y² − (dxz + dyz)/2 − dz² is +0.03, with z along the axis of Vzz; Ru2's d orbitals hold 7.38 electrons, and dxy + dx²−y² − (dxz + dyz)/2 − dz² is −0.03, with z along the axis of Vzz. These counts move charge from anions to cations, so they compare only between sites with like neighbours, and to about 0.03 electron. A positive imbalance makes Vzz more positive, but uneven p orbitals, which aren't counted, often outweigh it."]}, "run_times": {"this_property": ["r²SCAN single point with electric field gradients, 2 runs (12 atoms): 7 s (480 k-points) and 29 s (1,080 k-points) on 16 vCPUs.", "r²SCAN single point (12 atoms, 480 k-points): 23 s on 16 vCPUs (Intel Xeon).", "Together these used 16 vCPU-minutes."]}}